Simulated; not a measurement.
{"formula": "Ba6ZrO8", "space_group": "Fm-3m", "property": "dielectric response", "method": {"name": "r²SCAN perturbation theory, at 0 K", "program": "dft", "known_error": "In our tests against measurements, in r²SCAN, electronic permittivities under 5, in transition metals' compounds, were typically 10% off (4 crystals), and static ones from 20 to 40 were 16% off (20, mostly measured at room temperature)."}, "notes": ["The indices and the reflectance, at normal incidence, hold well below the gap and above the vibrations, and the polarisability is by Clausius and Mossotti's relation.", "Tensors have x along a and y in the plane of a and b, and a Born tensor is that of the atom at its site's listed position, with a row for each direction of the field. An element's sites are numbered in the structure's order.", "The listed frequencies are harmonic, at Γ and transverse, with each degenerate set given once. Stability away from Γ wasn't calculated.", "The remaining notes are on the crystal's structure and ground state.", "The gap in r²SCAN is typically 20 to 30% too narrow, by our tests."], "structure": {"cell": {"a": 10.775}, "sites": [["Ba", "24d", 0, 0.25, 0.25], ["Zr", "4a", 0, 0, 0], ["O", "8c", 0.25, 0.25, 0.25], ["O", "24e", 0.2005, 0, 0]], "relaxed_in": "r²SCAN", "starting_structure": "a calculated one from the Materials Project"}, "values": {"static_permittivity": 23.8, "electronic_permittivity": 3.67, "ionic_permittivity": 20.1, "refractive_index": 1.92, "principal_refractive_indices": [1.916, 1.916, 1.916], "birefringence": 0.0, "reflectance_below_the_gap": 0.099, "electronic_polarisability_Å3_per_formula_unit": 35.2, "static_permittivity_tensor": [[23.8, 0, 0], [0, 23.8, 0], [0, 0, 23.8]], "electronic_permittivity_tensor": [[3.67, 0, 0], [0, 3.67, 0], [0, 0, 3.67]], "born_charges_e": [{"site": "Ba", "mean": 2.71, "tensor": [[2.82, 0, 0], [0, 2.66, 0.87], [0, 0.87, 2.66]]}, {"site": "Zr", "mean": 4.62}, {"site": "O1", "mean": -2.73}, {"site": "O2", "mean": -2.57, "tensor": [[-2.93, 0, 0], [0, -2.39, 0], [0, 0, -2.39]]}], "infrared_active_frequencies_cm-1": [99, 111, 143, 182, 284, 337], "permittivity_that_each_adds": [0.22, 0.78, 12.1, 4.16, 2.82, 0.06], "other_optical_frequencies_cm-1": [26, 79, 83, 178, 211, 231, 288, 361, 425, 544], "highest_polar_longitudinal_frequency_cm-1": 472}, "ground_state": {"method": "r²SCAN", "program": "dft", "energy_above_hull_meV_per_atom": 57, "magnetic_order": "none"}, "notes_on_the_results": {"notes": ["Of the 20.1 that the ions add to the mean permittivity, 12.1 comes from the vibration at 143 cm⁻¹ (kinetic energy 49% Ba and 42% O), 4.16 from that at 182 cm⁻¹ (83% O and 16% Ba) and 2.82 from that at 284 cm⁻¹ (46% O and 46% Zr). The lowest vibration that adds 0.1 or more is at 99 cm⁻¹ (65% Ba and 28% Zr), and adds 0.22. The polar vibrations' mean frequency, weighted by what each adds and taken over inverse squares, is 155 cm⁻¹.", "The lowest optical vibration's kinetic energy is 99% Ba, and the highest one's 100% O.", "The structure's symmetry forbids piezoelectricity."]}, "run_times": {"this_property": ["r²SCAN DFPT Γ-point phonons, permittivity and Born charges with their ground state (15 atoms, 3×3×3 k-mesh, further k-points of its own for the field's response): 20 s on 16 vCPUs (AMD EPYC)."]}}